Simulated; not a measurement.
{"formula": "Ta6Nb5Ir", "space_group": "Immm", "property": "optical response and colour of a metal", "method": {"name": "r²SCAN", "program": "dft", "known_error": "In our tests on 21 metals, its reflectance near 633 nm missed the measured one by 4 percentage points in the median, but by 19 to 28 in copper, TiN and AuAl₂, and in an earlier test by 38 in VN."}, "notes": ["The spectrum is that of independent particles, without local fields or spin–orbit coupling. The free electrons' damping isn't calculated, but taken as 0.1 eV. The transitions between bands are smeared by 0.1 eV, and their lifetimes, which would smooth peaks and dips, are left out.", "A reflectance is a flat surface's at normal incidence, and the colour is that of its mirror reflection in daylight. They and ε are means over polarisations. The film is free-standing and has that mean ε, and the sunlight is AM1.5G. The sphere is far smaller than the wavelength, and a value for a range is a mean over photon energy.", "The lowest plasmon is taken as the first energy at which ε₁ rises through zero with an ε₂ under 2, or under 5 if that zero is sharp. The strongest peak of energy loss can lie far higher. Over 8 eV ε₁ often grazes zero, so the plasmon can be many eV wide, and another zero could have counted. Its energy hasn't been tested against measurement."], "values": {"unscreened_plasma_energy_of_free_electrons_eV": 6.05, "least_unscreened_plasma_energy_over_polarisations_eV": 5.45, "polarisation_of_plasmon_and_onset": "along b", "lowest_plasmon_eV": 14.38, "interband_onset_eV": null, "reflectance_percent": {"450 nm": 53, "550 nm": 56, "633 nm": 59, "650 nm": 60}, "permittivity_at_633_nm": {"ε1": -4.5, "ε2": 20}, "interband_ε2": {"0.5 eV": 103, "0.75 eV": 44, "1 eV": 27, "1.25 eV": 25, "1.5 eV": 25, "2 eV": 20, "3 eV": 17, "5 eV": 18}, "plasmonic_quality_−ε1/ε2_at_633_nm": 0.22, "colour_CIELAB": {"L*": 80, "a*": 0, "b*": 3, "C*": 3}, "sunlight_absorbed_by_an_opaque_piece_percent": 34, "daylight_through_a_10_nm_film_percent": 21, "width_of_hyperbolic_range_eV": 0.0, "absorption_of_a_small_sphere_in_water_um2_per_um3": {"400 to 700 nm": 13, "700 to 1350 nm": 4.3}, "mean_interband_ε2_from_800_to_2500_nm": 38}, "structure": {"cell": {"a": 4.656, "b": 6.558, "c": 13.797}, "sites": [["Ta", "4g", 0, 0.2536, 0], ["Ta", "8l", 0, 0.2481, 0.335], ["Nb", "2b", 0, 0.5, 0.5], ["Nb", "4i", 0, 0, 0.1649], ["Nb", "4j", 0.5, 0, 0.3335], ["Ir", "2c", 0.5, 0.5, 0]], "relaxed_in": "r²SCAN", "starting_structure": "a calculated one from the Alexandria database"}, "ground_state": {"method": "r²SCAN", "program": "dft", "energy_above_hull_meV_per_atom": 10, "magnetic_order": "none"}, "notes_on_the_results": {"notes": ["The free electrons' plasma energy is 6.05 eV (5.5 along a, 6.9 along b and 5.7 along c). The plasmon is given for light polarised along b, where the crystal conducts best. That polarisation's ε₁ first rises through zero at 3.98 eV, but with an ε₂ of 13 that is too damped to count as a plasmon. The lowest zero that is sharp, or has little loss, is the plasmon at 14.38 eV.", "Up to 8 eV, the mean ε₂ of the transitions between bands has a local peak of 18 at 5.0 eV. For light polarised along b, the ε₂ of the transitions between bands is already over 1 at 0.3 eV, the lowest energy that is looked at, so no onset is given. A clear window, in which it stays under 1 just above the plasmon, is looked for only where the plasmon lies under 5 eV.", "At 633 nm, depending on the polarisation, it reflects 57% along a, 59% along b and 59% along c, a contrast of 2 points.", "The absorption of a small sphere of it in water has no strong, clear peak between 0.5 and 5 eV, but rises to 30 μm² per μm³ by 5 eV. The sphere's plasmon needs ε₁ near −3.5 and a small ε₂.", "From 2.68 eV to 3.32 eV, ε₁ is negative for one polarisation and positive for another, and that is the widest of several such stretches. But to count as hyperbolic it has to be larger in size than ε₂ in both, and no such range is 0.05 eV wide. Within that stretch it comes nearest at 2.96 eV, where ε is 1.2 + 17i along a, −1.2 + 17i along b and −0.95 + 18i along c."]}, "run_times": {"this_property": ["r²SCAN single point with independent-particle optics (12 atoms, 320 k-points, 160-point k-mesh for the optics, 207 bands, k·p interpolation between the k-points): 4.0 min on 4 vCPUs (AMD EPYC)."]}}